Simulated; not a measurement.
{"formula": "ZrCoGe", "space_group": "P4/nmm", "property": "Bader charges", "method": {"name": "r²SCAN, with Bader's analysis of the density", "program": "our DFT code", "known_error": "In our tests on over 100 crystals, our DFT code's and VASP's mean charges of an element differed by 0.01 e in the median, and by about 0.3 e at most, in perchlorates, where our DFT code's match a calculation with all the electrons."}, "notes": ["A Bader charge is not an oxidation state: in a salt it's usually smaller, and in an alloy it also counts how the atoms share the space.", "Our own script averages the atoms' charges, and gives any maximum of the density on a bond between two like atoms of a non-metal or metalloid to those atoms.", "Electrons between the atoms, as in an electride, count as an atom's unless the density has a maximum there.", "The remaining notes are on the crystal's structure and ground state.", "r²SCAN puts the magnetic metals Cr, Fe and Co too low in energy beside many of their compounds, so one that has been made can seem unstable, most of all where that element is among its competing phases.", "r²SCAN can give a metal moments that are too large, or that the real one lacks, and can choose the wrong order."], "caution": "The crystal's structure or ground state is in some doubt; see the notes after the results.", "values": {"mean_charges_e": {"Zr": 1.52, "Co": -0.43, "Ge": -1.08}, "mean_basin_volumes_Å3": {"Zr": 14.9, "Co": 12.5, "Ge": 20.4}}, "structure": {"origin_choice": 2, "cell": {"a": 3.903, "c": 6.28}, "sites": [["Zr", "2c", 0.25, 0.25, 0.3071], ["Co", "2a", 0.75, 0.25, 0], ["Ge", "2c", 0.25, 0.25, 0.7704]], "relaxed_in": "r²SCAN", "starting_structure": "a calculated one from the Alexandria database"}, "ground_state": {"method": "r²SCAN", "program": "our DFT code", "energy_above_hull_meV_per_atom": 24, "magnetic_order": "ferromagnetic"}, "notes_on_the_results": {"notes": ["The remaining notes are on the crystal's structure and ground state.", "The crystal lies 24 meV per atom above another structure of this formula, one from the Materials Project in space group Pnma."]}, "run_times": {"this_property": ["Our DFT code, r²SCAN single point with Bader charges (6 atoms, 1,024 k-points, spin-polarised): 59 s on 4 vCPUs (AMD EPYC)."]}}